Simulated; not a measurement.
{"formula": "Fe5Co6Rh", "space_group": "Cmmm", "property": "electric field gradients and quadrupole couplings", "method": {"name": "r²SCAN", "program": "dft", "known_error": "In our tests on 74 crystals, none a known magnet or with a U, 83 quadrupole couplings lay typically 10% from the measured ones, but small ones can be far off, and in four salts with nearly degenerate d orbitals Fe's Mössbauer splittings were mostly 1.6 to 3 times too large."}, "notes": ["The gradients are for atoms at rest. Vzz is the tensor's principal value of largest size. A coupling is the size of eQVzz/h, for the isotope's tabulated quadrupole moment Q (Stone, IAEA, INDC(NDS)-0833, 2021). A site's number counts its element's sites in the structure's order.", "The gradients are those of the magnetic state, whose order, uneven filling of the orbitals or slight distortion can give a site a gradient or an asymmetry that the structure's symmetry forbids. Where it makes a site's atoms differ, the largest is given. An NQR line leaves out the hyperfine field of that order, which would split it.", "The remaining notes are on the crystal's structure and ground state.", "r²SCAN puts the magnetic metals Cr, Fe and Co too low in energy beside many of their compounds, so one that has been made can seem unstable, most of all where that element is among its competing phases.", "r²SCAN can give a metal moments that are too large, or that the real one lacks, and can choose the wrong order."], "caution": "Some of these results are doubtful; see the notes after them.", "structure": {"cell": {"a": 4.023, "b": 12.105, "c": 5.745}, "sites": [["Fe", "2a", 0, 0, 0], ["Fe", "4i", 0, 0.3336, 0], ["Fe", "4j", 0, 0.3351, 0.5], ["Co", "4l", 0, 0.5, 0.2392], ["Co", "8n", 0, 0.1697, 0.2466], ["Rh", "2d", 0, 0, 0.5]], "relaxed_in": "r²SCAN", "starting_structure": "a calculated one from the Alexandria database"}, "values": {"sites": {"Fe1": {"Vzz_1e21_V_per_m2": -1.55, "asymmetry": 0.35}, "Fe2": {"Vzz_1e21_V_per_m2": 0.58, "asymmetry": 0.74}, "Fe3": {"Vzz_1e21_V_per_m2": -0.03}, "Co1": {"Vzz_1e21_V_per_m2": -0.35, "asymmetry": 0.61, "Vzz_axis": "along c", "isotope": "59Co", "quadrupole_coupling_size_MHz": 3.6, "highest_NQR_line_MHz": 0.742}, "Co2": {"Vzz_1e21_V_per_m2": 0.55, "asymmetry": 0.33, "Vzz_axis": "at 84° to its shortest bond (to Fe)", "isotope": "59Co", "quadrupole_coupling_size_MHz": 5.57, "highest_NQR_line_MHz": 1.18}, "Rh": {"Vzz_1e21_V_per_m2": 2.32, "asymmetry": 0.14}}}, "ground_state": {"method": "r²SCAN", "program": "dft", "energy_above_hull_meV_per_atom": 23, "magnetic_order": "ferromagnetic"}, "notes_on_the_results": {"notes": ["At Co1, a coarser mesh of k-points changes the gradient by 14%.", "By Löwdin's projections, Co1's d orbitals hold 7.73 electrons, and dxy + dx²−y² − (dxz + dyz)/2 − dz² is 0.00, with z along the axis of Vzz; Co2's d orbitals hold 7.76 electrons, and dxy + dx²−y² − (dxz + dyz)/2 − dz² is 0.00, with z along the axis of Vzz. These counts move charge from anions to cations, so they compare only between sites with like neighbours, and to about 0.03 electron. A positive imbalance makes Vzz more positive, but uneven p orbitals, which aren't counted, often outweigh it.", "At Fe1, Fe2, Fe3 and Rh, a coarser mesh of k-points may change the gradient by up to a quarter, or by 0.04 × 10²¹ V/m² where it is small.", "At Fe3 the asymmetry comes out as 0.11. Only Vzz is given as a value, and it shows only that the gradient is near zero, since in a metal so small a one may be mostly the k-mesh's noise.", "The remaining notes are on the crystal's structure and ground state.", "The ground state leaves out spin–orbit coupling, which is strong on Rh, and can change or remove the moments, and with them the order and any gap."]}, "run_times": {"this_property": ["r²SCAN single point with electric field gradients, 2 runs (12 atoms, spin-polarised): 2.1 min (576 k-points) and 2.6 min (1,344 k-points) on 16 vCPUs (Intel Xeon).", "r²SCAN single point (12 atoms, 576 k-points, spin-polarised): 72 s on 16 vCPUs (AMD EPYC).", "Together these used 95 vCPU-minutes."]}}